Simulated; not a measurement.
{"formula": "MnC4N6", "space_group": "P4_2/mnm", "property": "Bader charges", "method": {"name": "r²SCAN, with Bader's analysis of the density", "program": "our DFT code", "known_error": "In our tests on over 100 crystals, our DFT code's and VASP's mean charges of an element differed by 0.01 e in the median, and by about 0.3 e at most, in perchlorates, where our DFT code's match a calculation with all the electrons."}, "notes": ["Sites are numbered by element in the order of the structure's list, and are given only where an element's atoms differ by 0.05 e or more.", "A Bader charge is not an oxidation state: in a salt it's usually smaller, and in an alloy it also counts how the atoms share the space.", "Our own script averages the atoms' charges, and gives any maximum of the density on a bond between two like atoms of a non-metal or metalloid to those atoms.", "The remaining notes are on the crystal's structure and ground state.", "r²SCAN can choose the wrong magnetic order, or give one to a crystal that really has none."], "caution": "The crystal's structure or ground state is in some doubt; see the notes after the results.", "structure": {"cell": {"a": 6.953, "c": 7.541}, "sites": [["Mn", "2a", 0, 0, 0], ["C", "8j", 0.302, 0.302, 0.1504], ["N", "4f", 0.2372, 0.2372, 0], ["N", "8j", 0.3494, 0.3494, 0.2918]], "relaxed_in": "r²SCAN", "starting_structure": "a calculated one from the Materials Cloud three-dimensional crystals database, as copied in the data set Massive Atomic Diversity"}, "values": {"mean_charges_e": {"Mn": 1.6, "C": 1.78, "N": -1.46}, "charges_of_unlike_sites_e": {"N1": -1.53, "N2": -1.42}, "mean_basin_volumes_Å3": {"Mn": 10.1, "C": 7.6, "N": 19.3}}, "ground_state": {"method": "r²SCAN", "program": "our DFT code", "energy_above_hull_meV_per_atom": 301, "magnetic_order": "antiferromagnetic"}, "notes_on_the_results": {"notes": ["The basins leave out 14% of the cell, where the density is under 0.001 electrons per bohr³.", "The remaining notes are on the crystal's structure and ground state.", "Without a U, the gap in r²SCAN of a compound with moments on an open d shell can be several times too narrow."]}, "run_times": {"this_property": ["Our DFT code, r²SCAN single point with Bader charges (22 atoms, 108 k-points, spin-polarised): 25 s on 16 vCPUs (AMD EPYC)."]}}